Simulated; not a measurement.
{"formula": "InPSe3S", "space_group": "P1", "property": "lattice thermal conductivity", "of": {"temperature_K": 300}, "method": {"name": "the phonons' Boltzmann equation with three-phonon, four-phonon and isotope scattering, and wave-like tunnelling between branches, on forces from r²SCAN+rVV10", "program": "The DFT code, phono3py 4.13 and FourPhonon 1.3, with our own scripts for the force constants", "known_error": "In our test of r²SCAN near 300 K on 44 crystals that are bonded in three dimensions, it lay typically 13% above single crystals' measured values and 50% above polycrystals', and one in ten was off by a factor of 2."}, "notes": ["Se and S are ordered here on sites with like surroundings, over which a real sample may mix them at random. The conductivity is the ordered model's. Scattering by disorder is left out, so the disordered alloy's may be several times lower, above all where it mixes unlike masses.", "The conductivity is a mean over directions, for the perfect lattice as it is at 0 K, whether or not that survives to this temperature.", "The force constants were fitted to the forces in 296 randomly displaced supercells, with Born charges found by perturbation theory with r²SCAN.", "The strongest bonds set the cubic forces' share, which says little of a loosely held atom.", "The carriers' medians are weighted by the heat that each mode carries, and that of the free path needn't be the product of the other two. These medians follow whichever modes still carry the heat, so more scattering can raise them.", "Branches are counted from the lowest at each wavevector.", "The phonons' mesh has 2,197 wavevectors, and a listed mode's share of the heat is that of all its equivalent wavevectors together. The modes nearest Γ also stand for the longer waves that the mesh misses, so their shares, and those of the lowest frequencies, depend on the mesh.", "Tunnelling between branches is in the conductivity, and is left out of the shares of the heat and of the medians.", "The grains' walls are taken to scatter every phonon. The values by axis within one grain include tunnelling.", "An element's sites are numbered in the order in which the structure lists them.", "Wavevectors q are in the reciprocal axes of the conventional cell.", "The remaining notes are on the crystal's structure and ground state.", "The gap in r²SCAN+rVV10 is typically 20 to 30% too narrow, by our tests."], "values": {"conductivity_W_per_m_K": 2.3, "conductivity_by_axis_W_per_m_K": {"a": 2.1, "b": 2.1, "c": 2.4}, "principal_conductivities_W_per_m_K": [2.0, 2.2, 2.7], "isotopically_pure_conductivity_W_per_m_K": 2.3, "conductivity_in_100_nm_grains_W_per_m_K": 1.5, "conductivity_by_axis_within_one_100_nm_grain_W_per_m_K": {"a": 1.4, "b": 1.4, "c": 1.6}, "frequency_below_which_heat_is_carried_in_100_nm_grains_cm-1": {"50%": 36, "90%": 63}, "percent_of_heat_by_the_lowest_three_branches_in_100_nm_grains": 87, "lattice_thermal_diffusivity_mm2_per_s": 1.6, "isochoric_heat_capacity_MJ_per_m3_K": 1.4, "heat_carriers": {"median_free_path_nm": 42, "median_speed_km_per_s": 1.7, "median_lifetime_ps": 22, "percent_of_heat_capacity_that_carries_half_the_heat": 1.3}, "frequency_below_which_heat_is_carried_cm-1": {"50%": 31, "90%": 56}, "percent_of_heat_by_frequency_cm-1": {"0 to 10": 5, "10 to 20": 22, "20 to 30": 20, "30 to 40": 23, "40 to 50": 17, "50 to 60": 5, "60 to 70": 3, "70 to 80": 0, "80 to 90": 1, "over 90": 5}, "percent_of_heat_by_branch": {"1": 38, "2": 28, "3": 25, "4": 3, "5": 1, "6": 1, "7 to 18": 5}, "modes_that_carry_the_most_heat": [{"branch": 3, "at": "q = (0, 0, 1/13)", "equivalent_wavevectors": 2, "frequency_cm-1": 16, "speed_km_per_s": 3.1, "lifetime_ps": 76, "percent_of_heat": 1.3}, {"branch": 3, "at": "q = (0, 1/13, 0)", "equivalent_wavevectors": 2, "frequency_cm-1": 17, "speed_km_per_s": 3.4, "lifetime_ps": 60, "percent_of_heat": 1.2}, {"branch": 1, "at": "q = (0, 1/13, 0)", "equivalent_wavevectors": 2, "frequency_cm-1": 7, "speed_km_per_s": 1.9, "lifetime_ps": 180, "percent_of_heat": 1.2}, {"branch": 3, "at": "q = (1/13, 0, 0)", "equivalent_wavevectors": 2, "frequency_cm-1": 18, "speed_km_per_s": 3.4, "lifetime_ps": 56, "percent_of_heat": 1.2}, {"branch": 1, "at": "q = (0, 1/13, −1/13)", "equivalent_wavevectors": 2, "frequency_cm-1": 7, "speed_km_per_s": 1.7, "lifetime_ps": 210, "percent_of_heat": 1.1}, {"branch": 3, "at": "q = (1/13, 1/13, −1/13)", "equivalent_wavevectors": 2, "frequency_cm-1": 19, "speed_km_per_s": 3.0, "lifetime_ps": 66, "percent_of_heat": 1.0}, {"branch": 3, "at": "q = (0, 1/13, −1/13)", "equivalent_wavevectors": 2, "frequency_cm-1": 17, "speed_km_per_s": 3.3, "lifetime_ps": 49, "percent_of_heat": 1.0}, {"branch": 3, "at": "q = (1/13, 0, −1/13)", "equivalent_wavevectors": 2, "frequency_cm-1": 19, "speed_km_per_s": 3.6, "lifetime_ps": 36, "percent_of_heat": 0.9}], "heat_capacity_weighted_anharmonic_linewidth_percent_of_frequency": 1.4, "cubic_forces_at_classical_thermal_displacements_percent_of_harmonic": 17, "four_phonon_percent_of_heat_carrying_phonons_scattering": 14, "tunnelling_percent_of_conductivity": 1}, "structure": {"cell": {"a": 5.828, "b": 5.89, "c": 6.224, "alpha": 118.25, "beta": 117.39, "gamma": 89.58}, "sites": [["In", "1a", 0, 0, 0], ["P", "1a", 0.7572, 0.2538, 0.4947], ["Se", "1a", 0.1302, 0.1786, 0.7487], ["Se", "1a", 0.4392, 0.8795, 0.2517], ["Se", "1a", 0.622, 0.5721, 0.7438], ["S", "1a", 0.8335, 0.3656, 0.2634]], "relaxed_in": "r²SCAN+rVV10", "starting_structure": "a calculated one from the Open Quantum Materials Database"}, "ground_state": {"method": "r²SCAN+rVV10", "program": "dft", "energy_above_hull_meV_per_atom": 23, "magnetic_order": "none"}, "notes_on_the_results": {"notes": ["The direction of the lowest principal value lies 41° from b.", "The conductivity would be 19% higher without four-phonon scattering, and unchanged in the relaxation-time approximation.", "Our own correction for the longest sound waves, which phono3py's mesh samples poorly, gives 9% of the conductivity.", "By the fitted force constants, the lowest optical mode at Γ is 55 cm⁻¹, with 83% of its kinetic energy on Se (38% on Se3 and 37% on Se1) and 14% on In; and the lowest mode of the waves that double the cell, at q = (0, 1/2, 1/2), is 31 cm⁻¹, with 50% of its kinetic energy on Se (21% on Se2 and 21% on Se3) and 35% on In. Under 40 cm⁻¹ the fit can be off by tens of cm⁻¹, and can hide a weak instability. A mode can be low because its atoms are heavy, so these shares needn't show which atom is held most loosely.", "A separate calculation of its harmonic spectrum, by frozen waves, found no imaginary mode at its own wavevectors."]}, "run_times": {"this_property": ["Drawing of randomly displaced supercells: 2 s on 4 vCPUs (AMD EPYC).", "r²SCAN+rVV10 single point, 100 runs: from 7 s (30 atoms, 2×2×2 k-mesh) to 20 s (30 atoms, 3×3×3 k-mesh) on 16 vCPUs (AMD EPYC), summing to 17 min.", "r²SCAN+rVV10 single point, 200 runs: from 6 s (18 atoms, 12 k-points) to 25 s (24 atoms, 12 k-points) on 4 vCPUs (AMD EPYC), summing to 51 min.", "r²SCAN DFPT permittivity and Born charges with their ground state (6 atoms, 5×5×5 k-mesh, further k-points of its own for the field's response): 21 s on 16 vCPUs (AMD EPYC).", "phono3py and FourPhonon, phonon Boltzmann transport with three-phonon scattering and randomly sampled four-phonon processes, after a fit of force constants to given forces (6 atoms, 2,197 three-phonon q-points): 9.8 min on 16 vCPUs (AMD EPYC).", "Together these used 11 vCPU-hours."]}}